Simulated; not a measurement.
{"film": "amorphous In–Ga oxide (In:Ga = 1:2)", "defect": "one H in an oxygen vacancy", "series": "Single H atoms in oxygen vacancies in amorphous In–Ga oxide (In:Ga = 1:2), from site to site", "method": "Plane-wave PAW DFT in our DFT code, at the one k-point (¼, ¼, ¼) and at the film's own fixed lattice. r²SCAN found the structures, with the middle of a smooth cutoff at 330 eV in the searches and then at 540 eV. HSE06, DD-PBE0 and HISS are single points at those structures, at 510 eV. DD-PBE0 has 1/ε∞ = 0.284 of exact exchange, by the film's calculated ε∞, and HISS is a double range-separated hybrid. An even number of electrons was relaxed without spin, and then tested for a lower magnetic state in r²SCAN, but in the hybrids only at saddles with a narrow gap. \"HSE06, relaxed\" is no single point, but has each structure converged again in HSE06. At each charge DFT relaxed starting structures about the site, and for a full shell that stayed there a learned potential proposed more. The lowest form at the site was taken, which needn't be the lowest in the cell. Where hops were searched, it then settled, step by step, into any lower minimum that it reaches with its electrons kept, either over less than 0.2 eV or, if that minimum is no hop away, by a way no higher than its lowest hop. Values are for the settled form unless they say otherwise. Only forms with the H on metal were searched, and a hydroxyl beside trapped electrons may lie lower. Further electrons count as the defect's if a metal within 4.2 Å of the H has a good share of them, so their trap may be a new bond beside it. Some starts at −1 moved metals or an O by 1 to 3 Å to make room for one, and how fast such a form arises is unknown. The learned potential followed up only the first round of those starts, and only where that gave a new or lower form. A formation energy has the Fermi level at the conduction edge, counts O from ½O₂ and H from ½H₂ at rest, and has Kumagai and Oba's correction for a charge's images. A level (q/q′) is the Fermi level at which those charges tie. Levels are counted from the same method's conduction edge in the perfect cell, with its atoms at rest, so a negative one is in the gap and a positive one in the band. That edge is at Γ, from a 2×2×2 mesh. Electrons that spread over more than a quarter of the atoms are the band's, and give no value. Atoms' shares and charges, lengths and harmonic wavenumbers are r²SCAN's. A free energy adds the ideal gas and three modes for each atom that comes or goes, and no other change in the film's vibrations or edges. To see whether the glass itself had relaxed, each full shell's form was undone, with any missing O put back in the best of up to 25 holes. A form one hop away wasn't, and may include such a gain. It's the end of one of the lowest few hops, and others may end lower. In, Ga and Zn count as bonded to O within 2.65, 2.35 and 2.5 Å, and to H within 2.45, 2.2 and 2.25. A bond to O is broken or made if it passes that by 0.15 Å on both sides. Coordinates are in Å from the O, the vacant site, the H or the middle of two H.", "film's_making": "The film is modelled by 8 cubic, periodic and stoichiometric cells of 180 atoms, with no surface and no hydrogen of their own. A learned potential cooled each from a melt, at 10 K/ps from 1,900 to 700 K, at no pressure. r²SCAN relaxed the cells to zero pressure, though a cube keeps a shear stress of about 1 GPa, and aged them: it put a vacancy (neutral, and +2) or a proton at each O, or a hydride beside each metal atom, relaxed, undid that and relaxed again, and kept any form that was over 0.04 eV lower with no O–O or metal–metal bond. A wider search can still find lower ones. A sputtered or ALD film isn't made so, and its structure may differ.", "known_errors": "At 34 sites r²SCAN's search was repeated with twice the effort and another seed. Of their 60 forms, 49 kept their energy within 0.05 eV. Seven came out lower, by up to 0.4 eV (about 30% of r²SCAN's gap), and four higher, by up to 0.75. Forms in five compositions were relaxed again in cells eight times as large, in r²SCAN at the lower cutoff and with no new search. Some bare vacancies then gave their electrons to the band, and fell by 0.4 to 1.5 eV (30% of r²SCAN's gap or more), so the small cell can hold forms that a film wouldn't. They were all three neutral ones whose filled level lay within 0.3 eV of the conduction edge, three of 13 from there to 0.7, and seven of nine at +1 within 0.6, but none of 13 deeper forms. With electrons kept at the defect, 39 levels moved by 0.05 eV (root mean square; 4% of that gap), and 81 formation energies by 0.06, but 20 others, in which more than five atoms move over 0.5 Å, by 0.18 (15%). At the same structures, 16 r²SCAN levels differed in VASP by 0.04 eV, and 40 formation energies by 0.07 (root mean squares; 3 and 5% of the gap). From each method's conduction edge, 29 levels lay on average 0.57 eV higher in r²SCAN than in the RPA with G₀W₀'s edge, and 0.40 higher in HSE06 (19 and 14% of G₀W₀'s gap). DD-PBE0's and HISS's differed from the RPA's by 2 and 5% of it (root mean squares), though their gaps are 17% wider. Those tests were made before starts that rearrange the film were added at −1. With about twice the starts, that form's energy then stayed within 0.05 eV at 11 of 16 sites, fell at two, by up to 0.7 eV (about half of r²SCAN's gap), and rose at three, by up to 0.5. In cells eight times as large, 20 forms with two electrons trapped beside one H were relaxed again too. Five of the nine whose filled level lay over r²SCAN's conduction edge or within 0.3 eV of it gave them to the band, but none of 11 deeper ones. With their electrons kept, their levels moved by 0.05 eV (root mean square; 3% of r²SCAN's gap). ", "lab_check": "We found no measured thermodynamic level or formation energy of this defect in an amorphous film, so those and their trends with composition are unchecked. In crystalline ZnO, r²SCAN makes H on an O site a shallow donor, as is observed. Five of hydrogen's harmonic wavenumbers in crystalline ZnO and In₂O₃ were 5.3% from measured ones in r²SCAN (root mean square, with the stretches' anharmonicity taken out), which just misses our bar of 5%. This defect's two were 8% low and 5% high. HSE06's gap of amorphous InGaZnO₄ is 21% under measured ones, and DD-PBE0's and HISS's are 8 to 9% over.", "cell": {"atoms": "In24 Ga48 O108", "side_Å": 13.04, "film's_density_g/cm³": 5.82}, "site": "cell 5, site 80 (In3Ga), an O that was chosen at random, apart from its cell's others", "that_O_in_the_perfect_film": {"its_metals_(and_how_many_O_each_has)": "Ga at 1.87 Å (5 O), In at 2.10 Å (5 O), In at 2.17 Å (6 O), In at 2.47 Å (6 O)", "Bader_charge_e": -1.29, "electron's_potential_energy_over_the_mean_at_O_eV": -0.08, "atoms_within_3.5_Å_xyz": "O 0.00 0.00 0.00; Ga 1.27 -0.09 1.38; In 1.11 0.45 -1.72; In -1.31 -1.65 -0.53; In -1.68 1.60 0.86; O -0.25 0.85 2.40; O -2.58 0.14 -0.39; O 2.66 -0.11 -0.09; O 0.19 -2.09 -2.00; O -0.69 1.04 -2.79; O 1.70 -1.82 1.90; O 1.89 2.35 -1.03; O -0.05 3.08 1.04; O -0.54 -3.29 0.54; O 2.30 1.34 2.23"}, "cell's_gap_eV": {"r²SCAN": 1.83, "HSE06": 2.89, "DD-PBE0": 3.92, "HISS": 3.87, "HSE06, relaxed": 2.94}, "calculated_static_permittivity_in_the_correction": 12.8, "charges": [{"charge": "+1", "starting_structures": "28", "hydrogen_is": "H on metal", "hydrogen": [{"nearest_O_Å": 2.398, "its_metals": "Ga at 1.71 Å (4 O), In at 2.04 Å (5 O), In at 2.34 Å (5 O)", "Bader_charge_e": -0.49}], "from_the_chosen_site_Å": 0.28, "film's_change": {"furthest_move": "O by 0.52 Å", "move_over_0.5_Å": "1 O", "bonds_broken": "1 Ga–O"}, "atoms_within_3.5_Å_xyz": "H 0.00 0.00 0.00; Ga 1.04 0.05 1.35; In 0.89 0.50 -1.77; In -1.62 -1.58 -0.59; O -2.32 0.40 -0.45; O 2.40 0.02 -0.13; O -0.50 0.92 2.27; O 0.00 -1.81 -1.99; O 1.47 -1.66 1.88; In -2.00 1.92 0.95; O 1.57 2.44 -0.99; O -0.82 1.18 -2.86; O -0.78 -3.11 0.54; O 2.06 1.48 2.21; O -0.31 3.26 1.06", "H's_wavenumbers_cm⁻¹": [1408, 1085, 639], "formation_energy_eV": {"r²SCAN": 3.42, "HSE06": 3.47, "DD-PBE0": 3.95, "HISS": 4.14, "HSE06, relaxed": 3.51}, "of_which_the_images'_correction_in_r²SCAN_eV": 0.09, "to_add_for_a_free_energy_eV": {"note": "Those two gases can't be in equilibrium together. In H₂, water sets a far lower potential for O, which wasn't calculated."}}, {"charge": "0", "starting_structures": "9, of which 5 gave electrons to the conduction band", "hydrogen_is": "H on metal", "hydrogen": [{"nearest_O_Å": 2.476, "its_metals": "Ga at 1.67 Å (4 O), In at 2.04 Å (5 O)", "Bader_charge_e": -0.5}], "trapped_electrons": {"of_the_highest_filled_level": "Ga with 3 O has 22% (and gains 0.39 e), In with 4 O has 19% (and gains 0.32 e)", "closest_of_those_metals": "Ga–In at 2.81 Å, against 3.57 in the perfect film"}, "from_the_chosen_site_Å": 0.58, "film's_change": {"furthest_move": "O by 1.27 Å", "move_over_0.5_Å": "8 O, 1 Ga and 1 In", "bonds_broken": "1 In–O and 4 Ga–O", "bonds_made": "2 In–O and 3 Ga–O"}, "trapped_electrons'_Kohn–Sham_level_eV": {"r²SCAN": -0.7, "HSE06": -1.37, "DD-PBE0": -2.32, "HISS": -2.05, "HSE06, relaxed": -1.35}, "formation_energy_eV": {"r²SCAN": 4.92, "HSE06": 4.98, "DD-PBE0": 5.07, "HISS": 5.47, "HSE06, relaxed": 4.98}}, {"charge": "−1", "starting_structures": "74, of which 44 gave electrons to the conduction band, 3 went to another place or bonding and 3 trapped their charge elsewhere in the film", "hydrogen_is": "H on metal", "hydrogen": [{"nearest_O_Å": 2.497, "its_metals": "Ga at 1.70 Å (4 O), In at 1.99 Å (5 O)", "Bader_charge_e": -0.51}], "trapped_electrons": {"of_the_highest_filled_level": "Ga with 3 O has 20% (and gains 0.59 e), In with 4 O has 20% (and gains 0.59 e)", "closest_of_those_metals": "Ga–In at 2.54 Å, against 3.57 in the perfect film"}, "from_the_chosen_site_Å": 0.68, "film's_change": {"furthest_move": "Ga by 1.33 Å", "move_over_0.5_Å": "1 Ga, 8 O and 1 In", "bonds_broken": "1 In–O and 4 Ga–O", "bonds_made": "2 In–O and 3 Ga–O"}, "atoms_within_3.5_Å_xyz": "H 0.00 0.00 0.00; Ga 1.26 0.35 1.09; In -1.31 -1.23 -0.85; O 2.43 0.28 -0.50; O -0.05 1.46 2.03; In 1.19 0.68 -2.25; O 0.35 -1.39 -2.24; O -2.54 0.54 -0.72; O -0.49 -2.65 0.49; O 1.83 -1.31 1.74; In -1.82 2.18 0.50; O 1.63 2.61 -1.37; Ga 0.09 3.37 -0.68", "H's_wavenumbers_cm⁻¹": [1557, 898, 681], "trapped_electrons'_Kohn–Sham_level_eV": {"r²SCAN": -0.52, "HSE06": -1.19, "DD-PBE0": -2.12, "HISS": -1.79, "HSE06, relaxed": -1.26}, "formation_energy_eV": {"r²SCAN": 4.72, "HSE06": 4.47, "DD-PBE0": 4.11, "HISS": 4.55, "HSE06, relaxed": 4.42}, "of_which_the_images'_correction_in_r²SCAN_eV": 0.07, "to_add_for_a_free_energy_eV": {"note": "Those two gases can't be in equilibrium together. In H₂, water sets a far lower potential for O, which wasn't calculated."}}], "level_(+1/−1)_from_the_conduction_edge_eV": {"r²SCAN": 0.65, "HSE06": 0.5, "DD-PBE0": 0.08, "HISS": 0.2, "HSE06, relaxed": 0.46}, "stable_charge_at_the_conduction_edge,_before_any_hop": {"r²SCAN": "+1", "HSE06": "+1", "DD-PBE0": "+1", "HISS": "+1", "HSE06, relaxed": "+1"}, "those_methods_agree_on_it": true, "formation_energy_of_this_site's_vacancy_with_no_H,_before_any_settling_elsewhere,_by_charge_eV": {"+2": {"r²SCAN": 4.97, "HSE06": 5.2, "DD-PBE0": 6.14, "HISS": 6.39, "HSE06, relaxed": 5.19}, "0": {"r²SCAN": 3.86, "HSE06": 3.67, "DD-PBE0": 3.77, "HISS": 4.21, "HSE06, relaxed": 3.66}}, "energy_of_filling_it_from_H₂,_for_each_H,_with_electrons_at_the_conduction_edge_eV": {"from charge 0 to +1": {"r²SCAN": -0.44, "HSE06": -0.2, "DD-PBE0": 0.18, "HISS": -0.07, "HSE06, relaxed": -0.15}, "from charge +2 to +1": {"r²SCAN": -1.55, "HSE06": -1.73, "DD-PBE0": -2.19, "HISS": -2.25, "HSE06, relaxed": -1.69}}, "notes": ["At charge 0, the program warns of unconfirmed_state in HSE06, DD-PBE0, HISS and relaxed HSE06.", "At charge −1, a start in which the vacancy or its H went to another place or bonding lay 1.1 eV lower in the search.", "At charge −1, the film doesn't go back once the defect is undone, but in r²SCAN stays 0.79 eV over where it began."], "note_on_the_runs": "A run of rough relaxations has up to four, with the time of all and the steps of the longest.", "run_times": ["rough r²SCAN relaxations of a search, in our DFT code, 46 runs (180 atoms): 82 to 2,774 s each on 4 vCPUs (AMD EPYC, Intel Xeon).", "relaxations with a learned potential, and not DFT, 2 runs (180 atoms): 7 to 8 s each on one shared H100.", "r²SCAN relaxation and single point, in our DFT code, 5 runs (180 atoms): 176 to 866 s each on 8 vCPUs (AMD EPYC, Intel Xeon).", "single points in HSE06, DD-PBE0, HISS, with the search for lower states, in our DFT code, 4 runs (180 atoms): 52 to 166 s each on one H100.", "HSE06 relaxation and single point, in our DFT code, 4 runs (180 atoms): 24 to 74 s each on one H100.", "r²SCAN force constants by finite differences, in our DFT code, 3 runs (180 atoms): 235 to 397 s each on 8 vCPUs (AMD EPYC, Intel Xeon).", "the molecule O₂ in each method, in our DFT code (2 atoms): 44 s on one H200.", "the molecule H₂ in each method, in our DFT code (2 atoms): 43 s on one H200.", "single points in r²SCAN, HSE06, DD-PBE0, HISS, with the search for lower states, in our DFT code (180 atoms): 138 s on one H100.", "single points in HSE06, with the search for lower states, in our DFT code (180 atoms): 41 s on one H100."]}